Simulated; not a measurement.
{"material": "amorphous SiO₂/largely crystalline HfO₂ with an oxide layer of 50% Ce and 50% Zr", "family": "dipole layers between amorphous silica and largely crystalline hafnia", "design": {"dopant": "Ce", "codopant": "Zr", "share": 50}, "added_cations_1e14_per_cm2": {"Ce": 3.63, "Zr": 3.63}, "method": "Learned potentials made this structure. NEP89 quenched the two films, and PET-MAD relaxed them, and then, with every mass set to 25 u, melted the middle of the stack at 5000 K, held it at 3200 K for 4.5 ps, cooled it to 1400 K in 9 ps and then to 100 K, and relaxed it. r²SCAN at 500 eV (PAW, Γ point, dipole correction) then relaxed it for up to 12 steps, towards 0.12 eV/Å. Atoms tagged 0 stayed where the potentials put them, and those tagged 2 moved as one body. The undoped stacks' and crystalline oxides' values were calculated beforehand in the DFT code, with the same PAW files. A threshold shift is the vacuum step of a blank, which is the same stack with a layer of HfO₂, less this stack's.", "check_against_measurements": "This method missed its check: for six elements, differences between mean shifts were 0.32 V off, where 0.25 was allowed and predicting no change gives 0.44. That supports a large change's direction, and not its size. The other quantities are unchecked. No measured shift was compared for Ce. No measured shift was compared for Zr.", "limits": "There is no silicon channel, gate metal or fixed charge, and the layer was put at the interface by hand. The potentials have no explicit long-range electrostatics. PET-MAD's energies favour large dipoles more than r²SCAN's do, so it probably exaggerates differences between layers. The slab's free faces can set its gap. The melt's height is fixed by an assumed volume for each oxide, which the added thickness mostly repeats.", "note": "This is one small glass. Its step scatters from glass to glass by 0.6 to 1.2 V, depending on the layer, so only the mean of many is a prediction. A state's shares are as the DFT code divides it among the atoms, and another division would give other shares.", "zero_of_the_shifts": "The blank only adds HfO₂ to HfO₂, which should shift nothing, yet its vacuum step lies 0.26 ± 0.05 V from that of the stack with no layer, for an unknown cause. So the zero of these shifts is unsure by about that much, and those from the blank were mostly more negative than the measured ones.", "threshold_shift_of_all_cells_V": {"mean": -0.404, "standard_error": 0.06, "cells": 124, "mean_from_the_stack_with_no_layer": -0.144}, "r2SCAN": {"vacuum_step_hafnia_less_silica_eV": -1.595, "slab_gap_eV": 1.524, "highest_filled_state_shares": {"Si": 0.02, "O": 0.93, "Hf": 0.01, "Zr": 0.0, "Ce": 0.04}, "lowest_empty_state_shares": {"Si": 0.0, "O": 0.04, "Hf": 0.0, "Zr": 0.0, "Ce": 0.96}, "threshold_shift_V": -0.547, "largest_force_left_eV_per_angstrom": 0.084, "dopants": {"Ce": {"effective_coordination_number": 5.33, "oxygen_bond_angstrom": 2.258, "share_of_its_oxygens_on_Si": 0.42, "share_of_its_oxygens_on_Hf": 0.47}, "Zr": {"effective_coordination_number": 5.81, "oxygen_bond_angstrom": 2.104, "share_of_its_oxygens_on_Si": 0.37, "share_of_its_oxygens_on_Hf": 0.58}}, "Si_O_Si_bridges": 41, "oxygens_on_one_Si": 14, "O_O_bonds": 0}, "structure_from_the_learned_potentials": {"cell_angstrom": [10.5, 10.5, 29.0], "elements": "Si Si O O O Si O Si Si O O Si O O Si O O O O O O Si O O Si Si Si Si O O O Si O O O O Si O Si O O O O O Si O O O Si O O Si O Si O O Si O O O Si O Si O O O O O Si O Si O Hf O Hf O O O O O O O O O Hf Hf Hf Hf O O O O O O O Hf Hf Hf O O O O O Hf Hf O O O O Hf O Hf O O O Hf O Hf Hf O Hf O O Hf O O O O Hf Hf Hf O Hf O O O O O Hf O Hf O O O O O O Zr O O O O Zr Ce Ce O Zr O O O O Ce O O Zr O O Ce", "tags": "110100111011100001001011010000100110001000000011011111000101111100111011111111111121212121222112112221222221222212122122121212212121112121111222111111111111111111111111", "positions_angstrom": [[2.875, 7.842, 13.512], [5.697, 7.489, 9.363], [6.332, 1.3, 5.07], [6.4, 3.579, 13.819], [5.314, 8.679, 8.278], [4.929, 1.329, 5.924], [6.03, 3.303, 16.449], [8.48, 4.391, 10.374], [2.294, 10.021, 15.217], [9.841, 3.925, 6.797], [7.312, 3.945, 11.376], [8.677, 7.961, 14.242], [9.883, 3.759, 10.888], [1.359, 10.039, 5.317], [8.41, 9.022, 7.264], [3.289, 8.158, 5.497], [5.456, 6.79, 6.293], [1.882, 4.808, 12.574], [3.045, 9.826, 7.51], [9.927, 9.384, 6.835], [4.506, 6.547, 9.872], [8.284, 3.799, 7.259], [1.886, 2.706, 11.165], [8.004, 1.75, 12.769], [10.483, 0.13, 5.962], [9.273, 7.003, 11.59], [7.74, 1.018, 5.844], [6.879, 6.454, 6.988], [4.402, 2.863, 6.004], [0.426, 1.409, 6.832], [10.318, 1.148, 10.967], [3.821, 6.833, 6.276], [3.861, 0.31, 5.234], [2.337, 6.801, 14.637], [0.354, 6.743, 11.551], [8.003, 7.577, 6.659], [0.567, 2.962, 7.223], [3.082, 6.84, 7.754], [0.417, 2.565, 10.428], [7.867, 2.301, 6.831], [8.279, 9.181, 8.856], [9.19, 0.723, 5.091], [6.716, 6.516, 8.607], [3.444, 5.372, 5.65], [4.472, 10.071, 8.283], [1.948, 3.514, 6.649], [2.368, 8.859, 16.397], [4.556, 0.08, 9.869], [2.856, 9.693, 5.879], [7.297, 8.8, 14.222], [8.615, 6.011, 10.505], [3.402, 5.794, 8.958], [6.475, 8.128, 10.603], [2.0, 3.183, 12.734], [8.104, 3.951, 8.851], [0.556, 2.949, 8.841], [3.469, 4.04, 6.599], [3.698, 0.363, 15.199], [7.447, 10.14, 6.626], [8.882, 7.012, 15.568], [6.807, 2.818, 12.428], [5.614, 2.012, 11.62], [1.797, 6.028, 11.528], [2.792, 7.226, 12.038], [3.98, 4.497, 8.104], [5.157, 0.792, 7.457], [2.187, 5.563, 10.003], [7.102, 0.073, 10.756], [5.531, 0.44, 11.178], [7.414, 4.981, 6.563], [7.723, 9.148, 10.355], [9.847, 9.031, 13.923], [7.498, 6.492, 19.781], [5.492, 5.891, 15.788], [7.554, 1.154, 19.878], [0.359, 4.654, 15.246], [9.27, 0.08, 20.052], [5.857, 5.309, 20.08], [5.399, 8.743, 16.384], [0.511, 10.288, 18.261], [5.75, 7.841, 20.203], [9.239, 5.375, 20.019], [2.306, 9.594, 23.921], [2.245, 7.889, 20.192], [2.303, 2.909, 22.396], [2.253, 4.009, 18.292], [5.803, 8.158, 22.401], [9.286, 9.151, 18.618], [4.054, 6.755, 21.915], [5.824, 2.582, 20.301], [9.305, 9.59, 23.926], [7.553, 9.277, 22.109], [2.303, 1.533, 23.868], [9.33, 7.919, 20.267], [4.082, 7.593, 18.24], [4.056, 0.244, 23.493], [2.223, 9.151, 18.566], [9.21, 3.895, 18.564], [2.304, 6.784, 23.871], [0.554, 9.277, 22.106], [0.557, 6.756, 21.914], [5.902, 0.037, 19.861], [0.554, 4.027, 22.103], [5.804, 2.91, 22.396], [7.555, 0.243, 23.494], [2.301, 4.342, 23.922], [7.552, 6.757, 21.915], [2.207, 5.368, 19.939], [4.053, 1.506, 21.912], [7.554, 5.493, 23.494], [0.556, 1.505, 21.91], [9.304, 2.909, 22.395], [2.248, 0.127, 20.043], [5.805, 4.338, 23.925], [4.445, 2.241, 18.145], [4.053, 5.493, 23.497], [7.555, 1.505, 21.911], [7.591, 1.631, 16.433], [0.555, 5.493, 23.494], [9.304, 6.78, 23.869], [0.577, 1.283, 19.742], [4.054, 4.028, 22.108], [7.493, 5.089, 18.121], [9.304, 8.159, 22.4], [7.746, 0.004, 17.843], [4.057, 9.28, 22.104], [9.304, 1.529, 23.864], [1.094, 0.533, 15.431], [2.305, 8.16, 22.399], [4.071, 1.163, 19.745], [0.555, 0.244, 23.492], [4.37, 7.999, 14.138], [4.06, 6.342, 19.841], [9.344, 2.652, 20.242], [5.803, 9.587, 23.93], [4.12, 4.803, 18.433], [9.305, 4.34, 23.923], [0.381, 7.77, 18.191], [5.809, 3.757, 18.593], [8.762, 3.457, 16.435], [0.501, 6.473, 19.798], [5.805, 1.528, 23.863], [7.555, 4.028, 22.106], [5.801, 6.779, 23.871], [0.688, 2.457, 13.437], [6.065, 1.009, 15.316], [3.291, 2.845, 13.689], [5.567, 9.689, 14.452], [8.638, 6.776, 13.068], [8.96, 8.593, 11.25], [5.14, 10.146, 12.522], [2.474, 5.909, 16.996], [4.266, 2.37, 15.413], [7.246, 4.963, 15.458], [0.403, 2.559, 15.681], [0.372, 5.08, 18.131], [3.971, 7.135, 16.135], [7.592, 7.934, 18.343], [2.64, 3.05, 16.438], [3.967, 10.14, 18.346], [0.406, 2.576, 18.131], [0.633, 6.457, 16.099], [7.574, 2.484, 18.397], [9.078, 1.19, 15.22], [5.744, 9.024, 18.379], [2.321, 2.659, 20.004], [2.162, 9.289, 13.744], [9.701, 0.572, 13.009]]}, "structure_after_r2SCAN": {"cell_angstrom": [10.5, 10.5, 29.0], "elements": "Si Si O O O Si O Si Si O O Si O O Si O O O O O O Si O O Si Si Si Si O O O Si O O O O Si O Si O O O O O Si O O O Si O O Si O Si O O Si O O O Si O Si O O O O O Si O Si O Hf O Hf O O O O O O O O O Hf Hf Hf Hf O O O O O O O Hf Hf Hf O O O O O Hf Hf O O O O Hf O Hf O O O Hf O Hf Hf O Hf O O Hf O O O O Hf Hf Hf O Hf O O O O O Hf O Hf O O O O O O Zr O O O O Zr Ce Ce O Zr O O O O Ce O O Zr O O Ce", "tags": "110100111011100001001011010000100110001000000011011111000101111100111011111111111121212121222112112221222221222212122122121212212121112121111222111111111111111111111111", "positions_angstrom": [[2.586, 8.13, 13.191], [5.681, 7.475, 9.361], [6.332, 1.3, 5.07], [6.566, 3.621, 13.695], [5.314, 8.679, 8.278], [4.929, 1.329, 5.924], [5.593, 3.572, 16.146], [8.504, 4.494, 10.317], [1.884, 10.263, 14.872], [9.841, 3.925, 6.797], [7.313, 4.09, 11.301], [8.3, 8.088, 14.141], [9.896, 3.861, 10.848], [1.359, 10.039, 5.317], [8.41, 9.022, 7.264], [3.289, 8.158, 5.497], [5.456, 6.79, 6.293], [1.954, 5.015, 12.461], [3.045, 9.826, 7.51], [9.927, 9.384, 6.835], [4.495, 6.517, 9.873], [8.284, 3.799, 7.259], [1.897, 2.83, 11.123], [8.023, 1.776, 12.518], [10.483, 0.13, 5.962], [9.153, 7.105, 11.563], [7.74, 1.018, 5.844], [6.879, 6.454, 6.988], [4.402, 2.863, 6.004], [0.426, 1.409, 6.832], [10.355, 1.225, 11.002], [3.821, 6.833, 6.276], [3.861, 0.31, 5.234], [1.97, 7.105, 14.288], [0.225, 6.809, 11.634], [8.003, 7.577, 6.659], [0.567, 2.962, 7.223], [3.082, 6.84, 7.754], [0.421, 2.645, 10.424], [7.867, 2.301, 6.831], [8.279, 9.181, 8.856], [9.19, 0.723, 5.091], [6.716, 6.516, 8.607], [3.444, 5.372, 5.65], [4.472, 10.071, 8.283], [1.948, 3.514, 6.649], [1.855, 9.116, 16.058], [4.459, 0.156, 9.814], [2.856, 9.693, 5.879], [7.106, 9.143, 13.94], [8.621, 6.119, 10.409], [3.38, 5.793, 8.944], [6.459, 8.134, 10.599], [1.938, 3.4, 12.656], [8.104, 3.951, 8.851], [0.556, 2.949, 8.841], [3.469, 4.04, 6.599], [3.308, 0.53, 15.026], [7.447, 10.14, 6.626], [8.194, 7.137, 15.469], [6.85, 2.888, 12.271], [5.618, 2.151, 11.47], [1.699, 6.183, 11.395], [2.628, 7.492, 11.724], [3.98, 4.497, 8.104], [5.157, 0.792, 7.457], [2.069, 5.65, 9.894], [6.989, 0.126, 10.645], [5.448, 0.577, 11.062], [7.414, 4.981, 6.563], [7.656, 9.209, 10.327], [9.717, 8.846, 14.168], [6.994, 6.802, 19.449], [4.979, 6.064, 15.486], [7.057, 1.448, 19.539], [-0.192, 5.066, 14.912], [8.778, 0.383, 19.729], [5.352, 5.612, 19.74], [5.03, 8.923, 16.119], [0.018, 10.642, 17.905], [5.228, 8.128, 19.882], [8.726, 5.691, 19.719], [1.788, 9.892, 23.573], [1.724, 8.202, 19.842], [1.786, 3.208, 22.047], [1.666, 4.381, 17.973], [5.286, 8.457, 22.053], [8.792, 9.482, 18.277], [3.536, 7.054, 21.567], [5.278, 2.883, 19.94], [8.788, 9.889, 23.578], [7.036, 9.576, 21.76], [1.786, 1.832, 23.52], [8.842, 8.232, 19.92], [3.585, 7.864, 17.919], [3.538, 0.543, 23.145], [1.702, 9.46, 18.219], [8.716, 4.219, 18.277], [1.787, 7.083, 23.522], [0.037, 9.576, 21.757], [0.04, 7.055, 21.566], [5.397, 0.34, 19.53], [0.036, 4.326, 21.754], [5.287, 3.209, 22.047], [7.038, 0.542, 23.146], [1.784, 4.641, 23.574], [7.035, 7.056, 21.567], [1.673, 5.688, 19.629], [3.536, 1.805, 21.563], [7.037, 5.792, 23.146], [0.039, 1.804, 21.562], [8.787, 3.208, 22.047], [1.748, 0.428, 19.702], [5.288, 4.637, 23.576], [4.021, 2.458, 17.714], [3.536, 5.792, 23.148], [7.038, 1.804, 21.563], [7.197, 1.945, 16.136], [0.038, 5.792, 23.145], [8.787, 7.079, 23.52], [0.08, 1.592, 19.407], [3.537, 4.326, 21.759], [6.988, 5.396, 17.811], [8.787, 8.458, 22.051], [7.298, 0.339, 17.525], [3.54, 9.579, 21.756], [8.787, 1.828, 23.516], [0.659, 0.774, 14.875], [1.788, 8.459, 22.05], [3.562, 1.463, 19.392], [0.038, 0.543, 23.143], [4.038, 8.281, 13.897], [3.541, 6.614, 19.514], [8.832, 2.949, 19.919], [5.286, 9.886, 23.581], [3.587, 5.038, 18.141], [8.788, 4.639, 23.574], [-0.116, 8.116, 17.831], [5.322, 4.074, 18.26], [8.343, 3.77, 16.176], [-0.024, 6.814, 19.449], [5.288, 1.826, 23.514], [7.038, 4.326, 21.757], [5.284, 7.078, 23.522], [0.521, 2.828, 13.274], [5.661, 1.229, 15.127], [3.165, 3.034, 13.655], [5.282, 9.909, 14.288], [8.339, 6.899, 12.962], [8.902, 8.729, 11.279], [4.928, 10.344, 12.381], [1.964, 6.202, 16.667], [3.845, 2.498, 15.477], [6.864, 5.224, 15.182], [-0.055, 2.969, 15.389], [-0.17, 5.444, 17.798], [3.545, 7.343, 15.83], [7.092, 8.274, 18.059], [2.056, 3.3, 16.222], [3.458, 10.431, 18.0], [-0.104, 2.932, 17.841], [0.18, 6.9, 15.696], [7.086, 2.804, 18.09], [8.741, 1.458, 15.03], [5.22, 9.295, 18.105], [1.847, 2.955, 19.646], [1.842, 9.573, 13.357], [9.685, 0.598, 12.978]]}, "run_times": ["melt and quench of 2 cells with the learned potential PET-MAD, 64 runs (168 atoms): 3,961 to 6,236 s each on 4 vCPUs (AMD EPYC, Intel Xeon).", "r²SCAN relaxation, 126 runs (168 atoms): 419 to 7,261 s each on 16 vCPUs (AMD EPYC, Intel Xeon).", "HSE06 single point, 4 runs (168 atoms): 572 to 2,660 s each on 16 vCPUs (AMD EPYC, Intel Xeon).", "r²SCAN relaxation, with no result as it passed its time limit: 21,604 s on 16 vCPUs (AMD EPYC)."]}